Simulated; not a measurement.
{"formula": "KCuScF6", "space_group": "C2", "property": "relaxed structure and formation energy", "method": {"name": "r²SCAN", "program": "dft", "known_error": "On oxides and halides in our tests, it missed measured formation enthalpies by 0.07 eV per atom and volumes by 1% on average. Its competing phases and elements may have used any of our builds. Put on one zero, their energies agreed within 0.13 meV per atom in nine of ten, but about one magnetic run in fifty ended in another state."}, "notes": ["A learned potential took the relaxation's first steps, and DFT finished it. No distortion of lower symmetry was looked for, except any that an order of spins or orbitals brings, so the crystal may be unstable against one.", "The hull is built from a list of measured and predicted phases of these elements, in the same method. Most of those were relaxed by a learned potential and then loosely by DFT, which in a few left the potential's cell as it was.", "In our tests the cohesive energies of 22 transition metals missed by 0.4 eV per atom on average, and a compound carries its elements' errors in proportion.", "A label such as F1 counts that element's sites, in the structure's order.", "The formation energy is relative to bcc K, fcc Cu, hcp Sc (ferromagnetic in r²SCAN, unlike the real metal; the moments lower that metal by about 40 meV per Sc atom) and F₂ molecules.", "Our list of phases has no other structure of this formula, so none was compared.", "r²SCAN can choose the wrong magnetic order, or give one to a crystal that really has none."], "caution": "Some of these results are doubtful; see the notes after them.", "structure": {"cell": {"a": 5.593, "b": 9.121, "c": 5.662, "beta": 92.46}, "sites": [["K", "2a", 0, 0, 0], ["Cu", "2b", 0, 0.322, 0.5], ["Sc", "2b", 0, 0.6613, 0.5], ["F", "4c", 0.1274, 0.4807, 0.6888], ["F", "4c", 0.1672, 0.7943, 0.7222], ["F", "4c", 0.186, 0.1763, 0.6738]], "relaxed_in": "r²SCAN", "before_relaxation": {"source": "a calculated one from the Alexandria database", "space_group": "C2", "cell": {"a": 5.705, "b": 9.274, "c": 5.667, "beta": 92.36}, "sites": [["K", "2a", 0, 0, 0], ["Cu", "2b", 0, 0.3227, 0.5], ["Sc", "2b", 0, 0.6621, 0.5], ["F", "4c", 0.1234, 0.4812, 0.6915], ["F", "4c", 0.1609, 0.7924, 0.7269], ["F", "4c", 0.186, 0.1769, 0.6728]]}}, "values": {"formation_energy_eV_per_atom": -3.173, "energy_above_hull_meV_per_atom": 54, "cohesive_energy_eV_per_atom": 4.73, "band_gap_eV": 1.51, "gap_is_direct": false, "least_direct_gap_eV": 1.55, "density_g_per_cm3": 3.01, "volume_Å3_per_atom": 16.03, "magnetic_order": "ferromagnetic", "kind_of_order_is_decided_in_this_method": false, "net_moment_μB_per_formula_unit": 1.0, "dimensions_of_bonding": 3, "is_polar": true, "nearest_neighbours_Å": {"Cu–F": 1.92, "Sc–F": 1.96, "K–F": 2.64}, "neighbours": {"K": "6 F (2 at 2.64, 2 at 2.68 and 2 at 2.69 Å) [KF₆ octahedron, angles 81 to 107°]", "Cu": "6 F (2 at 1.92, 2 at 1.93 and 2 at 2.30 Å) [CuF₆ octahedron, uneven bonds, angles 77 to 96°]", "Sc": "6 F (2 at 1.96, 2 at 2.05 and 2 at 2.07 Å) [ScF₆ octahedron, angles 75 to 103°]", "F1": "1 Cu at 1.92 Å, 1 Sc at 2.07 Å (Cu–F–Sc 102°) and 1 K at 2.68 Å", "F2": "1 Sc at 1.96 Å, 1 Cu at 2.30 Å (Sc–F–Cu 95°) and 1 K at 2.64 Å", "F3": "1 Cu at 1.93 Å, 1 Sc at 2.05 Å (Cu–F–Sc 105°) and 1 K at 2.69 Å"}, "shortest_distances_of_other_pairs_Å": {"Cu–Sc": 3.1}, "lowest_mixture_of_other_formulas": [{"formula": "KSc2F7", "space_group": "Cmmm", "share_of_atoms": 0.556, "formation_energy_eV_per_atom": -4.063, "structure_is_from": "the Materials Project"}, {"formula": "KCuF3", "space_group": "I4/mcm", "share_of_atoms": 0.278, "formation_energy_eV_per_atom": -2.39, "structure_is_from": "the Materials Project"}, {"formula": "CuF2", "space_group": "P2_1/c", "share_of_atoms": 0.167, "formation_energy_eV_per_atom": -1.833, "structure_is_from": "the Materials Project"}], "energy_above_that_mixture_meV_per_atom": 54}, "notes_on_the_results": {"notes": ["The lowest orders that were compared lie within 1 meV per magnetic atom of each other, so in this method the crystal would order only below about 10 K, if at all, unless other pairs of spins couple more strongly.", "Through its 6 F, Cu shares edges with 3 Sc. Through its 6 F, Sc shares edges with 3 Cu. That count leaves out K.", "The magnetic order is undecided, since the lowest states are too close to rank with confidence.", "The band gap is indirect, from the zone-boundary point k = (0, 0, 0.5) to the zone-boundary point k = (0, 1, 0.5). Both edges of the gap belong to the minority spin. The least direct gap within one spin lies at the zone-boundary point k = (0, 1, 0.5). Here k is in the reciprocal axes of the conventional cell.", "Without a U, the gap in r²SCAN of a compound with moments on an open d shell can be several times too narrow."]}, "run_times": {"relaxation_and_ground_state": ["The learned potential PET-MAD, first guess at the structure, which DFT may not use (9 atoms): 9 s on 4 vCPUs (AMD EPYC).", "r²SCAN single point, 10 runs: from 12 s (9 atoms, 45 k-points, light settings) to 63 s (18 atoms, 24 k-points, spin-polarised, light settings) on 4 vCPUs (Intel Xeon), summing to 3.8 min.", "r²SCAN single point, 3 runs (spin-polarised): from 21 s (9 atoms, 256 k-points) to 40 s (18 atoms, 128 k-points) on 16 vCPUs (Intel Xeon), summing to 85 s.", "r²SCAN relaxation (9 atoms, 60 k-points, spin-polarised, 6 steps): 22 s on 16 vCPUs (Intel Xeon).", "r²SCAN single point with band energies, 2 runs (9 atoms, 256 k-points, spin-polarised): 13 s (bands at 10 k-points) and 26 s (bands at 132 k-points) on 16 vCPUs (Intel Xeon).", "Together these used 55 vCPU-minutes."]}}